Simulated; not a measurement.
{"formula": "RbCoC4O4", "space_group": "C2/c", "property": "effective masses", "method": {"name": "r²SCAN without spin–orbit coupling or phonons, as the bare bands' conductivity masses, averaged over each edge's carriers at 300 K", "program": "The DFT code and BoltzTraP2 26.3.1"}, "notes": ["A carrier's mass is the harmonic mean over directions.", "The distance to the next band is the least at one k-point, among the states within 0.1 eV of the edge.", "A density-of-states mass gives the effective density of states at 300 K, and can lie under the conductivity mass where a band isn't parabolic.", "Values are capped at 50 mₑ. A heavier mass is only rough, and the interpolation's noise can make it far too light.", "Coordinates of k are in the reciprocal axes of the conventional cell.", "The remaining notes are on the crystal's structure and ground state.", "The gap in r²SCAN is typically 20 to 30% too narrow, by our tests."], "caution": "Some of these results are doubtful; see the notes after them.", "values": {"electron_mass_mₑ": 12, "electron_masses_by_direction_mₑ": {"along b": 6.0, "at 4° from c": 14, "at 4° from the normal to the bc plane": "over 50"}, "electron_density_of_states_mass_mₑ": 11, "effective_density_of_conduction_states_at_300_K_per_cm3": 9.1e+20, "conduction_bottom_at": "near k = (0.92, 0.39, −0.02)", "distance_to_the_next_conduction_band_eV": 0.0, "hole_mass_mₑ": 37, "hole_masses_by_direction_mₑ": {"along b": 18, "at 9° from the normal to the bc plane": "over 50", "at 9° from c": "over 50"}, "hole_density_of_states_mass_mₑ": 19, "effective_density_of_valence_states_at_300_K_per_cm3": 2.1e+21, "valence_top_at": "zone-boundary point k = (0.5, 0.5, −0.5)", "distance_to_the_next_valence_band_eV": 0.0}, "structure": {"cell": {"a": 22.287, "b": 5.852, "c": 14.389, "beta": 125.71}, "sites": [["Rb", "8f", 0.1721, 0.045, 0.0607], ["Co", "8f", 0.1243, 0.2909, 0.2626], ["C", "8f", 0.0393, 0.1674, 0.1566], ["C", "8f", 0.1081, 0.4573, 0.3465], ["C", "8f", 0.1518, 0.4851, 0.2033], ["C", "8f", 0.1863, 0.0722, 0.3421], ["O", "8f", 0.0176, 0.0887, 0.4122], ["O", "8f", 0.0969, 0.4276, 0.9001], ["O", "8f", 0.1711, 0.3782, 0.6672], ["O", "8f", 0.2261, 0.077, 0.8976]], "relaxed_in": "r²SCAN", "starting_structure": "a measured one from the Crystallography Open Database"}, "ground_state": {"method": "r²SCAN", "program": "dft", "energy_above_hull_meV_per_atom": 257, "magnetic_order": "none"}, "notes_on_the_results": {"notes": ["The conduction band comes within 0.02 eV of its bottom at a point near k = (0.11, 0.41, 0) too.", "Electrons, whose edge lies at a point near k = (0.92, 0.39, −0.02): 6.01 mₑ along b, 14.0 at 4° from c and 91 at 4° from the normal to the bc plane, with a harmonic mean of 12.1. Their band comes within 0.02 eV of that edge at a point near k = (0.11, 0.41, 0), where the gap counts as direct. Their density-of-states mass, with all bands and valleys, is 11.0 mₑ. At the edge's own wavevector, the next band lies 0.06 eV higher. Among the states within 0.1 eV of the edge, that vertical distance falls to zero.", "The valence band comes within 0.02 eV of its top at a point near k = (0.11, 0.41, 0) too.", "Holes, whose edge lies at the zone-boundary point k = (0.5, 0.5, −0.5): 18.0 mₑ along b, 52 at 9° from the normal to the bc plane and 150 at 9° from c, with a harmonic mean of 36.9. Their band comes within 0.02 eV of that edge at a point near k = (0.11, 0.41, 0), where the gap counts as direct. Their density-of-states mass, with all bands and valleys, is 19.1 mₑ. At the edge's own wavevector, the next band lies 0.02 eV lower. Among the states within 0.1 eV of the edge, that vertical distance falls to zero.", "A check of the slopes at some points suggests that the interpolation makes the holes about 9% too heavy."], "on_the_method": {"known_error": "We have no test on bands as narrow as its electrons' and holes', whose masses depend strongly on the functional, and whose real carriers often hop as small polarons."}}, "run_times": {"this_property": ["r²SCAN single point with band energies, 6 runs (40 atoms, 12 k-points): from 8 s (bands at 2 k-points) to 84 s (bands at 320 k-points) on 16 vCPUs (AMD EPYC), summing to 4.1 min.", "BoltzTraP2, band interpolation and Boltzmann transport (40 atoms, 29 bands, 117 irreducible k-points): 5 s on 4 vCPUs (AMD EPYC).", "Together these used 66 vCPU-minutes."]}}